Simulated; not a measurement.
{"formula": "PdTi4S8", "space_group": "C2/m", "property": "Bader charges", "method": {"name": "r²SCAN, with Bader's analysis of the density", "program": "our DFT code", "known_error": "In our tests on over 100 crystals, our DFT code's and VASP's mean charges of an element differed by 0.01 e in the median, and by about 0.3 e at most, in perchlorates, where our DFT code's match a calculation with all the electrons."}, "notes": ["A Bader charge is not an oxidation state: in a salt it's usually smaller, and in an alloy it also counts how the atoms share the space.", "Our own script averages the atoms' charges, and gives any maximum of the density on a bond between two like atoms of a non-metal or metalloid to those atoms.", "Electrons between the atoms, as in an electride, count as an atom's unless the density has a maximum there."], "values": {"mean_charges_e": {"Pd": 0.42, "Ti": 1.81, "S": -0.96}, "mean_basin_volumes_Å3": {"Pd": 15.7, "Ti": 8.8, "S": 23.7}}, "structure": {"cell": {"a": 11.853, "b": 6.877, "c": 8.294, "beta": 134.64}, "sites": [["Pd", "2a", 0, 0, 0], ["Ti", "4h", 0, 0.2556, 0.5], ["Ti", "4i", 0.2576, 0, 0.5141], ["S", "4i", 0.0318, 0, 0.7334], ["S", "4i", 0.4628, 0, 0.2572], ["S", "8j", 0.215, 0.2494, 0.2591]], "relaxed_in": "r²SCAN", "starting_structure": "a calculated one, made by putting other elements into a structure from the Materials Project or the Crystallography Open Database and relaxing it with the learned potential PET-OMat"}, "ground_state": {"method": "r²SCAN", "program": "our DFT code", "energy_above_hull_meV_per_atom": 0, "magnetic_order": "none"}, "run_times": {"this_property": ["Our DFT code, r²SCAN single point with Bader charges (13 atoms, 360 k-points): 23 s on 16 vCPUs (AMD EPYC)."]}}